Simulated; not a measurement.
{"formula": "NiPt9Zn2", "space_group": "P4/mmm", "property": "altermagnetism and spin splitting", "method": {"name": "r²SCAN", "program": "dft", "known_error": "Its classing of a given order agreed with a second analysis for all 137 antiferromagnets in our tests, so it is as sure as the calculated order and structure."}, "notes": ["In the calculated order, spins are opposed in all of the Ni–Ni pairs at 3.89 Å and in none at 5.50 Å. The real crystal's pattern can be another.", "The values leave out spin–orbit coupling.", "The remaining notes are on the crystal's structure and ground state.", "r²SCAN can give a metal moments that are too large, or that the real one lacks, and can choose the wrong order."], "structure": {"cell": {"a": 3.887, "c": 11.604}, "sites": [["Ni", "1a", 0, 0, 0], ["Pt", "1c", 0.5, 0.5, 0], ["Pt", "2e", 0, 0.5, 0.5], ["Pt", "2h", 0.5, 0.5, 0.332], ["Pt", "4i", 0, 0.5, 0.1637], ["Zn", "2g", 0, 0, 0.3326]], "relaxed_in": "r²SCAN", "starting_structure": "a calculated one from the Alexandria database"}, "values": {"is_altermagnet": false, "largest_spin_moment_within_a_sphere_μB": 0.99}, "ground_state": {"method": "r²SCAN", "program": "dft", "energy_above_hull_meV_per_atom": 2, "magnetic_order": "antiferromagnetic"}, "notes_on_the_results": {"notes": ["It isn't an altermagnet, since a translation takes one spin's atoms to the other's, which makes the two spins' bands the same at every k-point. None of the orders that were searched is one."]}}